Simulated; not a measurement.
{"formula": "C18H22N2O6", "space_group": "C2", "property": "Bader charges", "method": {"name": "r²SCAN+rVV10, with Bader's analysis of the density", "program": "our DFT code", "known_error": "In our tests on over 100 crystals, our DFT code's and VASP's mean charges of an element differed by 0.01 e in the median, and by about 0.3 e at most, in perchlorates, where our DFT code's match a calculation with all the electrons."}, "notes": ["Sites are numbered by element in the order of the structure's list, and are given only where an element's atoms differ by 0.05 e or more.", "A Bader charge is not an oxidation state: in a salt it's usually smaller, and in an alloy it also counts how the atoms share the space.", "Our own script averages the atoms' charges, and gives any maximum of the density on a bond between two like atoms of a non-metal or metalloid to those atoms."], "caution": "The crystal's structure or ground state is in some doubt; see the notes after the results.", "structure": {"cell": {"a": 11.305, "b": 6.998, "c": 11.735, "beta": 111.35}, "sites": [["C", "4c", 0.018, 0, 0.3329], ["C", "4c", 0.0455, 0.4958, 0.632], ["C", "4c", 0.0387, 0.9148, 0.2218], ["C", "4c", 0.0867, 0.4889, 0.4374], ["C", "4c", 0.1358, 0.4854, 0.5637], ["C", "4c", 0.1473, 0.9821, 0.4358], ["C", "4c", 0.1573, 0.327, 0.0035], ["C", "4c", 0.1758, 0.9704, 0.2407], ["C", "4c", 0.1856, 0.1654, 0.1873], ["H", "4c", 0.0081, 0.1504, 0.6832], ["H", "4c", 0.0279, 0.9676, 0.8653], ["H", "4c", 0.0311, 0.7593, 0.2219], ["H", "4c", 0.0568, 0.9259, 0.6467], ["H", "4c", 0.1049, 0.3018, 0.907], ["H", "4c", 0.1152, 0.4445, 0.0365], ["H", "4c", 0.1471, 0.4821, 0.3841], ["H", "4c", 0.156, 0.8522, 0.4903], ["H", "4c", 0.1694, 0.1041, 0.4984], ["H", "4c", 0.2199, 0.8668, 0.1995], ["H", "4c", 0.2439, 0.8606, 0.9806], ["O", "4c", 0.0872, 0.5077, 0.7454], ["O", "4c", 0.1508, 0.1524, 0.066], ["O", "4c", 0.216, 0.3123, 0.2448], ["N", "4c", 0.239, 0.9742, 0.3735]], "relaxed_in": "r²SCAN+rVV10", "starting_structure": "a measured one from the Crystallography Open Database"}, "values": {"mean_charges_e": {"C": 0.46, "H": 0.06, "O": -1.2, "N": -1.24}, "charges_of_unlike_sites_e": {"C1": 0.01, "C2": 0.95, "C3": 0.0, "C4": -0.05, "C5": 0.48, "C6": 0.31, "C7": 0.42, "C8": 0.38, "C9": 1.68, "H1": 0.02, "H2": 0.04, "H3": 0.06, "H4": 0.05, "H5": 0.08, "H6": 0.06, "H7": 0.1, "H8": 0.05, "H9": 0.04, "H10": 0.09, "H11": 0.06, "O1": -1.18, "O2": -1.16, "O3": -1.24}, "mean_basin_volumes_Å3": {"C": 8.0, "H": 6.3, "O": 16.3, "N": 10.8}}, "ground_state": {"method": "r²SCAN+rVV10", "program": "our DFT code", "energy_above_hull_meV_per_atom": 208, "magnetic_order": "none"}, "notes_on_the_results": {"notes": ["The basins leave out 7% of the cell, where the density is under 0.001 electrons per bohr³.", "The remaining notes are on the crystal's structure and ground state.", "In our tests on crystals of molecules, so narrow a gap in r²SCAN+rVV10 was typically 25 to 40% narrower than HSE06's, which may itself be too narrow."]}, "run_times": {"this_property": ["Our DFT code, r²SCAN+rVV10 single point with Bader charges (48 atoms, 96 k-points): 45 s on 16 vCPUs (Intel Xeon)."]}}